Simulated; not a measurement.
{"formula": "BaSr2O3", "space_group": "Immm", "property": "point defect", "of": {"defect": "K on Ba's site"}, "method": {"name": "DD-RSH-CAM supercell at one k-point, with the atoms held where r²SCAN left them after a search in PBEsol, and corrected for its size", "program": "VASP 6.6.1, with our DFT code for the band gap and the permittivities, and pydefect 0.10.1 for the correction", "known_error": "Four deep acceptors' levels were 0.4 to 1.2 eV deeper than measured."}, "notes": ["Charges from +1 to −1 were calculated, in a supercell of 54 atoms whose images lie 11.2 Å apart. There, at one mean-value k-point, away from Γ, VASP relaxed ten defect structures with PBEsol, and then, with r²SCAN, the best at each charge that the defect held. A relaxation stops, often at its first step in the second functional, once it is predicted to gain under 4 meV more in the first or 8 meV in the second, and that gain is counted. One that runs out of steps may have up to 50 meV left. The size correction (after Kumagai and Oba) uses a static permittivity of 24 to 33 by axis.", "This K has no valence electron left to give once the defect's charge is −1, so at +1 the further holes are on the host's atoms. Only the nearest neighbours are listed, so longer bonds may be left out.", "The remaining notes are on the crystal's structure and ground state.", "The gap in r²SCAN is typically 20 to 30% too narrow, by our tests."], "caution": "Some of these results are doubtful; see the notes after them.", "structure": {"cell": {"a": 3.726, "b": 5.301, "c": 11.267}, "sites": [["Ba", "2a", 0, 0, 0], ["Sr", "4i", 0, 0, 0.3316], ["O", "2d", 0.5, 0, 0.5], ["O", "4j", 0.5, 0, 0.1783]], "relaxed_in": "r²SCAN", "starting_structure": "a calculated one from the Alexandria database"}, "values": {"host_band_gap_eV": 5.39, "stable_charges": [1, 0, -1], "further_charges_may_be_stable": true, "transition_levels": [{"charges": "+1/0", "above_valence_band_eV": 0.34, "below_conduction_band_eV": 5.06}, {"charges": "0/-1", "above_valence_band_eV": 1.43, "below_conduction_band_eV": 3.96}]}, "ground_state": {"method": "r²SCAN", "program": "our DFT code", "energy_above_hull_meV_per_atom": 25, "magnetic_order": "none"}, "notes_on_the_results": {"notes": ["VASP then ran DD-RSH-CAM on three of the defect's structures and on the perfect cell, with the atoms held. Those are the states that were stable in r²SCAN or might become so, and the hybrid hasn't tested any other charge. The valence-band top is the perfect cell's highest level, moved by r²SCAN's step from its k-point to the true top, and the gap of 5.4 eV is DD-RSH-CAM's by our DFT code. DD-RSH-CAM's share of exact exchange falls from 100% at short range to 27% at long range, which is the inverse of the crystal's electronic permittivity, and is half way between at 0.3 Å.", "As the Fermi level rises through the gap, the defect's charge goes from +1 to 0, then −1. (+1/0) lies 0.34 eV above the valence-band top and 5.06 eV below the conduction-band bottom. (0/−1) lies 1.43 eV above the valence-band top and 3.96 eV below the conduction-band bottom.", "Counting from the valence-band top, the study from r²SCAN's energies, in HSE06's gap of 3.9 eV, has (0/−1) at 0.62 eV. That puts (0/−1) 3.30 eV below HSE06's conduction-band bottom. That study's energy at a charge of 0 isn't plain r²SCAN's, whose self-interaction tends to spread a carrier. The trapped hole's energy is taken from its orbital, as calculated in the same structure without that carrier.", "At a charge of −1, it has 6 O at 2.69 to 2.82 Å, where Ba had 6 O at 2.65 to 2.74 Å. At a charge of 0, with one unpaired electron and 82% of the atoms' spin on one O, it has 6 O at 2.77 to 2.80 Å, where Ba had 6 O at 2.65 to 2.74 Å. At a charge of +1, it has 6 O at 2.42 to 2.88 Å, where Ba had 6 O at 2.65 to 2.74 Å, and lies 0.4 Å off the site, and one O atom has moved 1.5 Å off its site, and two O have formed a bond of 1.55 Å.", "At a charge of +1, DD-RSH-CAM leaves a force of 1.3 eV/Å, net of any in the perfect cell, on an atom, so that state might gain up to some tenths of an eV by relaxing. With self-interaction taken out, the study in r²SCAN traps a hole 0.62 eV from the valence-band top, at a charge of 0. Methods can differ by half an eV or more on such a carrier, even on one structure.", "No starting structure put a second hole into the first one's distortion, so a state with two may lie lower than any here, which would deepen its level or add one.", "In the study in r²SCAN, the last hole at a charge of +1 is bound hardly more deeply, if at all, than one that traps itself in the perfect crystal, which gains 0.24 eV with its self-interaction avoided. So it may belong or pass to the host, and that charge may not be stable. In our tests on nine oxides of Zn, Cd or main-group metals, DD-RSH-CAM's gap was always wider than the measured one, by 0.7 eV on average. So this gap may be too wide, and levels may lie nearer one edge or both than is given.", "Another form of this crystal is 4 meV per atom lower, so this one may be unstable to a distortion that this supercell can't hold."]}, "run_times": {"this_property": ["Our DFT code, r²SCAN DFPT permittivity and Born charges with their ground state (6 atoms, 135 k-points, further k-points of its own for the field's response): 23 s on 4 vCPUs (AMD EPYC).", "Our DFT code, RPA@r²SCAN dielectric matrix at one q-point with its ground state (6 atoms, 9 k-points, 999 empty bands, 150 eV screening cutoff): 11 s on 16 vCPUs (Intel Xeon).", "Our DFT code, DD-RSH-CAM single point (6 atoms, 72 k-points): 28 s on 16 vCPUs (Intel Xeon).", "Our DFT code, DD-RSH-CAM's screened stand-in single point with band energies (6 atoms, 72 k-points, bands at 1 k-point): 43 s on 16 vCPUs (Intel Xeon).", "Our DFT code, r²SCAN single point (6 atoms, 72 k-points): 7 s on 4 vCPUs (AMD EPYC).", "Our DFT code, HSE06 single point with band energies (6 atoms, 72 k-points, bands at 1 k-point): 9 s on 16 vCPUs (AMD EPYC).", "Our DFT code, r²SCAN single point with band energies (6 atoms, 243 k-points, bands at 4 k-points): 8 s on 4 vCPUs (AMD EPYC).", "Our DFT code, r²SCAN DFPT Γ-point phonons, permittivity and Born charges with their ground state (6 atoms, 135 k-points, further k-points of its own for the field's response): 19 s on 16 vCPUs (AMD EPYC).", "pydefect, finite-size charge corrections, 15 runs: 2 to 4 s each on 4 vCPUs (AMD EPYC), summing to 43 s.", "Its runs, timed or not, include those on the perfect crystal, and the semilocal search for the defect's structures."]}}